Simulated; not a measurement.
{"title": "Surface group's replacement, on hydroxylated rutile SnO₂(110), with 4.7 terminal OH and 4.7 bridging OH per nm²: H₂O₂ replaces a surface OH with OOH, releasing H₂O", "sort": "surface group's replacement", "process": "Steps of this sort occur in a surface's treatment before or during atomic layer deposition. These molecules and this surface are one of many combinations that were calculated for comparison, and need not be a working process.", "equation": "OH* + H₂O₂ → OOH* + H₂O", "notation": "A star marks what is bound to the surface.", "surface": "hydroxylated rutile SnO₂(110), with 4.7 terminal OH and 4.7 bridging OH per nm²", "molecules": ["H₂O₂, hydrogen peroxide", "H₂O, water"], "series": [{"series": "on several surfaces: H₂O₂ replaces a surface OH with OOH, releasing H₂O", "what_changes": "the surface", "here": "hydroxylated rutile SnO₂(110), with 4.7 terminal OH and 4.7 bridging OH per nm²"}, {"series": "on hydroxylated rutile SnO₂(110), with 4.7 terminal OH and 4.7 bridging OH per nm²: HY replaces a surface OH with Y, releasing H₂O", "what_changes": "the molecule HY", "here": "H₂O₂"}], "method": {"slab": "The slab was cut from the bulk crystal, with 4 trilayers, of which the lowest 2 are held. Water was split on it, at places that were sought with the learned potential PET-MAD and ranked in r²SCAN+rVV10. Its back has the same ending, which is held too. The cell has r²SCAN+rVV10's own lattice constants. Binding on this face changes with the number of layers. On the bare slab, split water is bound about 0.1 eV (6%) more weakly than with five or six. For this record DFT relaxed all but the 90 held atoms of the slab's 180 (Sn₄₈H₂₄O₁₀₈), in a periodic cell of 11.71 by 11.71 Å at 70° (1.29 nm²) that is 30 Å high.", "dft": "Plane-wave PAW DFT in our DFT code, with a cutoff of 540 eV (around which the plane waves fade out), the Γ point alone, Gaussian smearing of 0.01 eV and a dipole correction. Each gas is one molecule in a box, at the same cutoff. Structures were converged on r²SCAN+rVV10's own forces, to 0.03 eV/Å unless a doubt says otherwise, by our optimiser, in which a learned potential only chooses the next point. Each energy is then a single point with a search for lower electronic states, magnetic ones included. The values in HSE06-D3(BJ), rev-vdW-DF2 and RPBE are such single points on r²SCAN+rVV10's structures, and not those methods' own minima or saddles. RPBE has no dispersion term, so can put a state that dispersion binds, as it does a large adsorbed molecule, far too high.", "search": "Paths were searched with the potential PET-MAD (PET-MAD-S 1.6, learned from r²SCAN without spin), with D3(BJ) added. From 2 choices of reacting atoms it relaxed 196 poses with the bonds half made, tried to climb from 19 of them to saddles, and drove the bonds from 20 other starts, and found 22 paths, repeats included. The choices were of these sorts: in place of an OH bonded to one Sn, with the molecule's hydrogen going straight to the OH; in place of an OH bonded to one Sn, with the molecule's proton passed on by an OH bonded to two Sn. A second learned potential made 132 further searches for saddles and relaxed 200 poses of the adsorbed gas. 4 of the lowest paths were then tried in DFT. The record gives one that runs downhill from the gas if there is one, and otherwise the lowest, preferring those without side reactions. Each saddle has a negative curvature in DFT, and was followed down on both sides. A lower path, or another reaction altogether, may exist. Any barrier between the gas and the path's start wasn't searched for in DFT.", "zero_point_terms": "They are harmonic, from the vibrations of 12 atoms at and around the reacting bonds, with all the others held. Each is for r²SCAN+rVV10's own states, and needn't suit a method whose value is between others.", "warnings": "The optimiser's points go through the program's interface for dynamics, which can warn of a trajectory's energy whenever the search jumps to an unrelated structure. A real change of electronic state at a given structure shows against its single point, and is then listed as a doubt."}, "known_errors": ["This sort of step hasn't been checked against measurements. Where 17 of our saddles' energies from the gas were set against experiments, mostly for small molecules on silicon and metals, r²SCAN+rVV10 was off by 0.38 eV on average (70% of their mean size), and too low in 16. On the same structures the error was 0.30 eV (55%) in rev-vdW-DF2, 0.28 eV (51%) in RPBE.", "In 97 random steps of this kind, searched with one potential, a second search with twice the tries found a path more than 0.1 eV lower, or one with no barrier, in 16, where barriers averaged 0.9 eV. Three slower ones hadn't ended, and neither search can find a mechanism that wasn't among its routes.", "On our structures, mostly of non-metals, VASP's single points repeated 133 of r²SCAN+rVV10's barriers to 0.008 eV on average (1% of their mean size), and 159 reaction energies to 0.012 eV (1%). A finer k-mesh moved such values by under 0.01 eV on average (under 1%), and by 0.17 eV at most.", "Energies are electronic ones, extrapolated to no smearing, with no zero-point, thermal or entropy terms and no spin–orbit coupling. They hold for this slab and coverage, and the slab's size wasn't varied for this case."], "doubts": ["Some of these results are doubtful; see the notes after them."], "reacting_bonds": {"site_and_mechanism": "in place of an OH bonded to one Sn, with the molecule's hydrogen going straight to the OH", "bonds_to_form": ["H183–O174", "Sn144–O181"], "bonds_to_break": ["O181–H183"], "bonds_free_to_break_or_stay": ["Sn144–O174"]}, "outcome": "One saddle was found on the path.", "values": [{"quantity": "barrier"}, {"quantity": "saddle's energy from the gas"}, {"quantity": "reverse barrier"}, {"quantity": "adsorption energy", "definition": "The energy of the path's start less that of the reactants apart. It's negative where the gas binds, before it reacts. Only places near the reacting sites were searched.", "eV": {"r²SCAN+rVV10": -0.66, "HSE06-D3(BJ)": -0.61, "rev-vdW-DF2": -0.6, "RPBE": -0.14}, "agreement": "The slab's 3 methods with dispersion agree on the sign, and span 0.06 eV, or 9% of r²SCAN+rVV10's value. RPBE, without dispersion, has the same sign as r²SCAN+rVV10.", "zero_point_term_to_add_eV": {"r²SCAN+rVV10": 0.08}}, {"quantity": "reaction energy", "definition": "The energy of the products apart less that of the reactants apart. It's negative where the step releases energy. The surface after was relaxed from this path's end, and may not be in its lowest form.", "eV": {"r²SCAN+rVV10": 0.16, "HSE06-D3(BJ)": 0.2, "rev-vdW-DF2": 0.13, "RPBE": 0.26}, "agreement": "The slab's 3 methods with dispersion agree on the sign, and span 0.07 eV, or 44% of r²SCAN+rVV10's value. RPBE, without dispersion, has the same sign as r²SCAN+rVV10.", "zero_point_term_to_add_eV": {"r²SCAN+rVV10": -0.06}}, {"quantity": "reaction energy to the lowest product found", "definition": "The same equation's energy, to the lowest product of a separate search over sites and conformers, which a learned potential proposed and DFT relaxed. No path to that product was calculated. This case's series take this value. Its route or site, before it relaxed: in place of an OH bonded to one Sn, with the molecule's hydrogen going straight to the OH. In it Sn144 is bonded to O181, O126, O135, O138, O154 and O151; O181 is bonded to O182 and Sn144.", "eV": {"r²SCAN+rVV10": -0.23, "HSE06-D3(BJ)": -0.19, "rev-vdW-DF2": -0.21, "RPBE": -0.01}, "agreement": "The slab's 3 methods with dispersion agree on the sign, and span 0.04 eV, or 17% of r²SCAN+rVV10's value."}, {"quantity": "reaction energy before anything leaves", "definition": "The energy of the path's end less that of the reactants apart.", "eV": {"r²SCAN+rVV10": -0.57, "HSE06-D3(BJ)": -0.49, "rev-vdW-DF2": -0.49, "RPBE": 0.03}, "agreement": "The slab's 3 methods with dispersion agree on the sign, and span 0.08 eV, or 14% of r²SCAN+rVV10's value.", "zero_point_term_to_add_eV": {"r²SCAN+rVV10": 0.06}}, {"quantity": "desorption energy of what leaves", "definition": "The energy of the products apart less that of the path's end. It includes the surface's relaxation afterwards, and no barrier to it was searched for.", "eV": {"r²SCAN+rVV10": 0.72, "HSE06-D3(BJ)": 0.69, "rev-vdW-DF2": 0.62, "RPBE": 0.23}, "agreement": "The slab's 3 methods with dispersion agree on the sign, and span 0.10 eV, or 14% of r²SCAN+rVV10's value. RPBE, without dispersion, has the same sign as r²SCAN+rVV10.", "zero_point_term_to_add_eV": {"r²SCAN+rVV10": -0.12}}], "states": {"about": "All of these are r²SCAN+rVV10's, unless a key names another method. An atom's number is its place in the cell, and a bonded neighbour is any atom within about 1.3 times the sum of the covalent radii, which at a saddle can be a mere contact. Energies count from the surface before the step, with any arriving gas far away. An imaginary wavenumber is from DFT's curvature along a direction that the optimiser's model gave, so its size is a lower limit. Stiff vibrations are the harmonic ones above 1300 cm⁻¹, of the atoms around the reacting bonds alone. A slab's gap and edges are those of the whole thin slab at its k-points, surface states and underside included, so they aren't the material's own. Where a molecule has no bound empty level, its LUMO is a state of its box. The dipole is the whole cell's, and is positive where its positive end is on top.", "in_order": [{"state": "the surface before the step", "is": "a minimum", "lengths_Å": {"Sn144–O174": 2.02}, "stiff_vibrations_per_cm": [3735], "bonded_neighbours_Å": {"Sn144": "O174 2.02, O126 2.06, O138 2.07, O135 2.08, O151 2.09, O154 2.09", "O174": "H175 0.97, Sn144 2.02"}, "bader_charges_e": {"Sn144": 2.6, "O174": -1.24}, "gap_eV": {"r²SCAN+rVV10": 2.29, "HSE06-D3(BJ)": 3.39}, "band_edges_from_the_vacuum_eV": {"r²SCAN+rVV10": {"highest_filled": -7.49, "lowest_empty": -5.2}, "HSE06-D3(BJ)": {"highest_filled": -8.39, "lowest_empty": -4.99}}, "dipole_e_Å": 0.0}, {"state": "the arriving gas", "is": "a molecule of H₂O₂", "lengths_Å": {"O181–H183": 0.97}, "stiff_vibrations_per_cm": [1332, 1444, 3758, 3761], "bonded_neighbours_Å": {"O181": "H183 0.97, O182 1.45", "H183": "O181 0.97"}, "bader_charges_e": {"O181": -0.57, "H183": 0.57}, "homo_lumo_gap_eV": {"r²SCAN+rVV10": 5.92, "HSE06-D3(BJ)": 7.33}}, {"state": "the path's start", "is": "a minimum", "energy_eV": -0.66, "lengths_Å": {"H183–O174": 1.75, "Sn144–O181": 4.06, "O181–H183": 0.99, "Sn144–O174": 2.03}, "stiff_vibrations_per_cm": [1402, 1480, 3320, 3619, 3668], "bonded_neighbours_Å": {"Sn144": "O174 2.03, O126 2.06, O138 2.07, O151 2.08, O135 2.08, O154 2.09", "O174": "H175 0.97, Sn144 2.03", "O181": "H183 0.99, O182 1.45", "H183": "O181 0.99"}, "bader_charges_e": {"Sn144": 2.6, "O174": -1.25, "O181": -0.64, "H183": 0.63, "sum over the atoms from the gas": -0.02}, "gap_eV": {"r²SCAN+rVV10": 1.32, "HSE06-D3(BJ)": 2.57}, "dipole_e_Å": -0.35}, {"state": "the saddle", "is": "a saddle", "energy_eV": 0.43, "lengths_Å": {"H183–O174": 1.17, "Sn144–O181": 2.42, "O181–H183": 1.22, "Sn144–O174": 2.43}, "angles_deg": {"O181–H183–O174": 152, "Sn144–O174–H183": 75, "H183–O181–Sn144": 74, "O174–Sn144–O181": 57}, "imaginary_wavenumber_per_cm": 479, "stiff_vibrations_per_cm": [1439, 1497, 1724, 3521, 3567], "bonded_neighbours_Å": {"Sn144": "O138 2.05, O151 2.06, O135 2.10, O154 2.11, O126 2.14, O181 2.42, O174 2.43", "O174": "H175 0.98, H183 1.17, Sn144 2.43", "O181": "H183 1.22, O182 1.45, Sn144 2.42", "H183": "O174 1.17, O181 1.22"}, "bader_charges_e": {"Sn144": 2.55, "O174": -1.27, "O181": -0.67, "H183": 0.64}, "gap_eV": {"r²SCAN+rVV10": 0.87, "HSE06-D3(BJ)": 1.93}, "dipole_e_Å": -0.13}, {"state": "the path's end", "is": "a minimum", "energy_eV": -0.57, "lengths_Å": {"H183–O174": 0.99, "Sn144–O181": 2.07, "O181–H183": 1.65, "Sn144–O174": 4.01}, "stiff_vibrations_per_cm": [1420, 1666, 3214, 3638, 3804], "bonded_neighbours_Å": {"Sn144": "O138 2.06, O126 2.06, O135 2.06, O181 2.07, O151 2.08, O154 2.10", "O174": "H175 0.96, H183 0.99", "O181": "O182 1.45, Sn144 2.07", "H183": "O174 0.99"}, "bader_charges_e": {"Sn144": 2.59, "O174": -1.2, "O181": -0.67, "H183": 0.64}, "gap_eV": {"r²SCAN+rVV10": 1.26, "HSE06-D3(BJ)": 2.39}, "dipole_e_Å": -0.14}, {"state": "the surface after the step", "is": "a minimum", "lengths_Å": {"Sn144–O181": 2.06}, "stiff_vibrations_per_cm": [1382, 3717], "bonded_neighbours_Å": {"Sn144": "O126 2.05, O181 2.06, O135 2.07, O138 2.08, O151 2.08, O154 2.09", "O181": "O182 1.46, Sn144 2.06"}, "bader_charges_e": {"Sn144": 2.58, "O181": -0.67}, "gap_eV": {"r²SCAN+rVV10": 1.34, "HSE06-D3(BJ)": 2.46}, "band_edges_from_the_vacuum_eV": {"r²SCAN+rVV10": {"highest_filled": -6.66, "lowest_empty": -5.32}, "HSE06-D3(BJ)": {"highest_filled": -7.59, "lowest_empty": -5.13}}, "dipole_e_Å": -0.09}, {"state": "the leaving gas", "is": "a molecule of H₂O", "lengths_Å": {"H183–O174": 0.96}, "stiff_vibrations_per_cm": [1641, 3811, 3913], "bonded_neighbours_Å": {"O174": "H175 0.96, H183 0.96", "H183": "O174 0.96"}, "bader_charges_e": {"O174": -1.13, "H183": 0.57}, "homo_lumo_gap_eV": {"r²SCAN+rVV10": 7.22, "HSE06-D3(BJ)": 7.97}}]}, "structures": {"about": "Positions in Å of the reacting groups and the atoms that hold them, with the vacuum along +z. The slab is periodic in its plane, so two bonded atoms may be printed a cell apart. The minima and saddles are r²SCAN+rVV10's.", "the path's start": "O126 5.99 8.19 16.46; O135 3.84 8.45 18.26; O138 6.46 10.27 18.33; Sn144 5.90 8.29 18.51; O151 5.35 6.29 18.63; O154 7.98 8.14 18.70; O174 5.56 8.62 20.49; H175 4.87 7.99 20.78; O181 7.71 8.76 22.11; O182 8.55 7.58 21.98; H183 6.92 8.51 21.58; H184 9.22 7.87 21.35", "the saddle": "O126 5.97 8.20 16.51; O135 3.87 8.44 18.28; O138 6.44 10.24 18.49; Sn144 5.93 8.26 18.64; O151 5.36 6.28 18.71; O154 8.02 8.14 18.43; O174 4.89 8.96 20.72; H175 4.26 8.25 20.94; O181 6.99 8.00 20.80; O182 6.60 6.86 21.61; H183 5.96 8.61 21.02; H184 7.12 6.18 21.17", "the path's end": "O126 5.97 8.20 16.46; O135 3.88 8.46 18.40; O138 6.44 10.26 18.38; Sn144 5.93 8.27 18.52; O151 5.35 6.28 18.62; O154 8.02 8.11 18.57; O174 4.22 9.67 21.86; H175 3.51 9.02 21.95; O181 6.16 8.48 20.56; O182 6.14 7.22 21.28; H183 4.98 9.15 21.50; H184 6.98 6.81 21.01"}, "notes_on_the_results": {"doubts": ["Another proposed path, which might be lower, came to nothing in DFT. It reacted in another way first."]}, "run_times": ["search for the step's paths with the learned potential PET-MAD and D3(BJ) (184 atoms): 8,723 s on 16 vCPUs (Intel Xeon).", "first guesses at the step's saddles with the learned potential PET-MAD and D3(BJ) (184 atoms): 607 s on 16 vCPUs (AMD EPYC).", "searches for saddles and their ends with a learned potential, and not DFT, 3 runs (184 atoms): 33 to 355 s each on one shared H100.", "turning groups about their bonds, with no energies: 4 s on 4 vCPUs (AMD EPYC).", "relaxations with a learned potential, and not DFT, 2 runs (181 to 184 atoms): 20 to 60 s each on one shared H100.", "checks of the proposed structures with the learned potential PET-MAD and D3(BJ), 2 runs (184 atoms): 71 to 331 s each on 8 vCPUs (AMD EPYC).", "r²SCAN+rVV10 relaxation in our DFT code, with the learned potential PET-MAD choosing the steps, 10 runs (180 to 184 atoms): 65 to 180 s each on 16 vCPUs (AMD EPYC, Intel Xeon).", "r²SCAN+rVV10 single point in our DFT code, with a search for lower electronic states, 13 runs (180 to 184 atoms): 74 to 276 s each on 16 vCPUs (AMD EPYC, Intel Xeon, Intel Xeon 6975P-C).", "r²SCAN+rVV10 relaxation of a molecule in our DFT code, with the learned potential PET-MAD choosing the steps, 2 runs (3 to 4 atoms): 16 to 18 s each on 8 vCPUs (AMD EPYC).", "r²SCAN+rVV10 single point of a molecule in our DFT code, with a search for lower electronic states, 2 runs (3 to 4 atoms): 17 to 39 s each on 8 vCPUs (AMD EPYC, Intel Xeon).", "r²SCAN+rVV10 search for saddles and their ends in our DFT code, with the learned potential PET-MAD choosing the steps (184 atoms): 5,379 s on 16 vCPUs (Intel Xeon).", "search for the lowest product with the learned potential PET-MAD and D3(BJ) (184 atoms): 834 s on 16 vCPUs (Intel Xeon).", "rev-vdW-DF2 single point in our DFT code, with a search for lower electronic states, 2 runs (180 to 181 atoms): 63 to 75 s each on 16 vCPUs (AMD EPYC).", "RPBE single point in our DFT code, with a search for lower electronic states, 2 runs (180 to 181 atoms): 93 to 127 s each on 16 vCPUs (Intel Xeon, Intel Xeon Platinum 8488C).", "HSE06-D3(BJ) single point in our DFT code, with a search for lower electronic states (181 atoms): 19 s on one H100.", "ωB97M-V single point in our DFT code, with a search for lower electronic states (181 atoms): 33 s on one H100.", "rev-vdW-DF2 single point of a molecule in our DFT code, with a search for lower electronic states, 2 runs (3 to 4 atoms): 15 to 23 s each on 8 vCPUs (AMD EPYC, Intel Xeon).", "RPBE single point of a molecule in our DFT code, with a search for lower electronic states, 2 runs (3 to 4 atoms): 8 to 18 s each on 8 vCPUs (AMD EPYC, Intel Xeon).", "HSE06-D3(BJ) single point of a molecule in our DFT code, with a search for lower electronic states, 2 runs (3 to 4 atoms): 15 to 30 s each on 8 vCPUs (AMD EPYC, Intel Xeon).", "HSE06-D3(BJ) single point in our DFT code, with a search for lower electronic states (180 atoms): 826 s on 16 vCPUs (Intel Xeon).", "rev-vdW-DF2 single points on 4 structures in our DFT code, with a search for lower electronic states (184 atoms): 760 s on 16 vCPUs (Intel Xeon).", "RPBE single points on 4 structures in our DFT code, with a search for lower electronic states (184 atoms): 233 s on 16 vCPUs (AMD EPYC).", "HSE06-D3(BJ) single points on 4 structures in our DFT code, with a search for lower electronic states (184 atoms): 70 s on one H100.", "r²SCAN+rVV10 force constants by finite differences in our DFT code, 5 runs (180 to 184 atoms): 527 to 1,088 s each on 16 vCPUs (AMD EPYC, AMD EPYC 9755, Intel Xeon).", "r²SCAN+rVV10 force constants by finite differences in our DFT code, 2 runs (3 to 4 atoms): 59 to 62 s each on 8 vCPUs (AMD EPYC)."]}